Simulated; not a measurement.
{"material": "amorphous Si₅Te₇₇Se₁₈", "family": "selector and phase-change alloys", "design": {"base": "Te", "second": "Si", "second_percent": 5, "third": "Se", "third_percent": 18, "fourth": null, "fourth_percent": 0}, "nominal_atomic_percent": {"Se": 18.0, "Si": 5.0, "Te": 77.0}, "method": "One cell of this glass. A learned potential (a NEP) made a melt of about 100 atoms at 1400 K. The DFT code then cooled it on r²SCAN+rVV10's own forces, from 1200 to 300 K at 14 K/ps under 0.3 GPa, at Γ, with large-core PAW datasets, a cutoff of 300 eV, a smearing of 0.15 eV, steps of 7 fs and a loose convergence of the electrons. It then relaxed the atoms and the volume at 0 K, with its usual datasets. One cell's values scatter about the glass's. The load was chosen to bring six trial glasses near their measured densities when a learned potential cooled them. So fast a quench leaves more disorder than a real glass has, and the composition may really crystallise or unmix. The DFT code calculated the cells in r²SCAN+rVV10 at Γ, without spin. A cell counts as relaxed if no force is over 0.15 eV/Å. A learned potential proposes how the ions follow a strain or a field, and directions in which it slides are pinned. That can leave one cell's modulus a fifth too high. The moduli are Voigt's averages, an upper bound. Neighbours are counted within 0.4 Å of the sum of their covalent radii but not across four-membered rings, and their means are over the atoms. The mean bond length averages each kind of bond's median. The formation energy is from the elements' crystals, in the same build and at the same cutoff but on their own k-meshes, with no correction. The electrons' responses are plain r²SCAN's. ε∞ and the Born charges are by perturbation theory, on a shifted 2×2×2 mesh. The spectrum is the DFT code's, of independent electrons on a 2×2×2 mesh, with the empty bands raised by HSE06's shift. Tauc's line is fitted where α is 100,000 to 400,000 per cm. The index is at 1550 nm, from that spectrum alone. The index leaves out the defects' absorption, below the Tauc gap or under 0.25 eV in r²SCAN. From that cut up to the foot of the range of Tauc's fit, or to 0.2 eV above the cut if that is higher, ε₂ is capped by a curve of Tauc's form, (1 − cut/E)², which is scaled to meet the spectrum there, so that ε₂ falls to zero with no step. That shape is a choice. The cut, and the share of ε₂ that the cap keeps, are the whole glass's. A nearly gapless cell's index can be a fifth from the others'. In plain r²SCAN this cell's gap is 0.55 eV at Γ, but 0.47 eV on the spectrum's mesh, so a gap at Γ overstates its band gap.", "check_against_measurements": "None of these values has been checked against measurements.", "atoms_in_the_cell": {"Se": 18, "Si": 5, "Te": 77}, "density_g_per_cm3": 5.268, "youngs_modulus_gpa": null, "mean_coordination": 2.24, "mean_bond_length_angstrom": 2.698, "formation_energy_ev_per_atom": 0.065, "static_dielectric_constant": 26.834, "refractive_index": 4.079, "tauc_gap_ev": 0.89, "bulk_modulus_gpa": null, "shear_modulus_gpa": null, "electronic_dielectric_constant": 14.957, "hse06_gap_between_levels_at_gamma_ev": 0.792, "failures": [], "structure_relaxed_by_dft": {"cubic_cell_side_angstrom": 15.311, "positions_angstrom": {"Se": [[1.104, 8.932, 1.456], [0.888, 2.088, 7.828], [1.785, 5.113, 2.877], [7.243, 9.288, 11.174], [1.197, 12.307, 3.44], [11.938, 3.789, 11.932], [14.097, 0.529, 11.901], [11.152, 10.741, 3.745], [0.717, 10.37, 13.34], [6.014, 10.601, 1.658], [2.447, 13.835, 0.809], [8.409, 12.827, 3.21], [4.614, 2.133, 6.478], [8.052, 9.846, 5.832], [11.637, 13.267, 10.868], [5.702, 3.599, 9.981], [5.466, 4.326, 3.254], [0.221, 10.855, 9.629]], "Si": [[9.301, 11.485, 4.865], [5.196, 3.857, 7.775], [1.441, 9.917, 11.263], [10.159, 11.893, 2.021], [12.345, 14.606, 12.605]], "Te": [[2.478, 9.256, 6.374], [13.855, 15.067, 3.156], [11.37, 3.991, 0.715], [4.374, 7.229, 5.987], [11.736, 2.181, 6.666], [0.039, 11.758, 5.735], [5.518, 8.319, 9.523], [14.683, 4.557, 4.98], [13.894, 5.408, 0.832], [9.826, 4.805, 10.955], [14.863, 13.446, 10.931], [8.622, 0.317, 10.958], [11.543, 13.778, 1.046], [12.644, 7.677, 2.563], [4.425, 10.445, 3.757], [12.712, 14.872, 5.828], [10.705, 8.799, 12.377], [10.891, 15.227, 9.394], [13.064, 9.774, 11.095], [5.04, 11.679, 14.837], [0.91, 1.034, 4.147], [1.879, 3.443, 5.788], [12.756, 1.639, 15.117], [7.05, 5.167, 6.665], [9.854, 0.85, 3.399], [1.561, 3.301, 9.989], [3.882, 10.622, 11.284], [7.827, 6.814, 8.734], [4.897, 1.615, 14.72], [8.919, 5.081, 13.994], [6.38, 5.786, 13.079], [0.241, 15.261, 0.564], [2.936, 13.79, 8.542], [13.454, 4.404, 8.723], [5.777, 15.125, 12.729], [15.064, 11.049, 1.723], [10.774, 4.924, 8.167], [4.164, 15.125, 2.153], [0.986, 2.523, 1.614], [9.135, 10.281, 0.355], [3.41, 14.324, 4.77], [5.377, 12.441, 5.465], [11.405, 3.066, 4.034], [11.999, 9.033, 8.653], [9.474, 11.266, 13.149], [7.089, 8.385, 3.946], [7.134, 13.411, 10.059], [12.498, 7.525, 14.318], [4.402, 11.23, 8.636], [7.389, 4.141, 1.49], [13.612, 5.607, 11.196], [6.342, 8.472, 13.489], [2.263, 14.065, 11.184], [4.812, 7.809, 1.307], [11.476, 6.925, 5.032], [2.799, 9.186, 14.783], [1.246, 7.569, 10.338], [5.95, 15.155, 8.15], [12.13, 11.374, 7.279], [15.224, 14.222, 6.998], [7.262, 1.479, 0.891], [13.116, 12.787, 14.257], [8.275, 1.261, 7.371], [0.363, 8.546, 4.699], [3.133, 5.481, 7.801], [3.855, 5.078, 1.351], [9.665, 12.635, 7.072], [15.208, 3.663, 14.176], [14.503, 6.822, 6.553], [10.356, 6.85, 0.914], [7.512, 1.512, 4.721], [7.22, 13.52, 14.479], [3.885, 1.829, 10.42], [10.538, 0.83, 13.5], [1.512, 6.044, 14.31], [2.892, 6.017, 11.94], [9.065, 6.278, 3.809]]}}, "notes_on_the_results": {"why_null": "Values of youngs_modulus_gpa, bulk_modulus_gpa and shear_modulus_gpa that aren't known to be sound are left out."}, "run_times": ["melt and quench on a learned NEP in LAMMPS, and an anneal on PET-MAD-S 1.6, of which only 4 hot melts are used here, 6 runs (100 atoms): 931 to 2,088 s each on 4 vCPUs (AMD EPYC).", "r²SCAN+rVV10 dynamics in the DFT code, for one of a quench's four stages, 16 runs (100 atoms): 284 to 394 s each on one H100.", "r²SCAN+rVV10 relaxation, 4 runs (100 atoms): 229 to 335 s each on 8 vCPUs (Intel Xeon).", "r²SCAN optical spectrum and HSE06 levels in the DFT code, 4 runs (100 atoms): 173 to 464 s each on 16 vCPUs (AMD EPYC, Intel Xeon).", "r²SCAN+rVV10 elastic constants in the DFT code, with the ions' moves proposed by the learned potential PET-MAD-S 1.6, 4 runs (100 atoms): 348 to 562 s each on 16 vCPUs (AMD EPYC, Intel Xeon).", "r²SCAN response to a field in the DFT code, 3 runs (100 atoms): 26 to 36 s each on one H100.", "r²SCAN+rVV10 force constants in the DFT code, along moves proposed by the learned potential PET-MAD-S 1.6, 3 runs (100 atoms): 179 to 229 s each on 16 vCPUs (AMD EPYC, Intel Xeon)."]}